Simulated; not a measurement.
{"formula": "CdC7H2O6·3H2O", "space_group": "P1", "property": "large polarons", "method": {"name": "r²SCAN, by Fröhlich's model and Feynman's solution of it, from the band masses, the Born charges and the vibrations at Γ", "program": "dft", "known_error": "In our tests on six simple semiconductors and halides, the electrons' coupling lay within 20% of the value that follows from measurements in five (listed by Devreese, arXiv:cond-mat/0004497) and was half of it in CuCl (whose measured phonon we took from memory), and holes, edges of d or f bands and compounds of Pb, Bi or Po weren't tested."}, "notes": ["Masses are in electron masses, at the polar phonons' energy from each band edge, and α is the Fröhlich coupling. The model leaves out short-range forces, which can trap a carrier whatever its α.", "Here k is in the reciprocal vectors of the cell that is given.", "The remaining notes are on the crystal's structure and ground state.", "The gap in r²SCAN is typically 20 to 30% too narrow, by our tests."], "caution": "Some of these results are doubtful; see the notes after them.", "values": {"electron_frohlich_coupling": 7.31, "electron_polaron_binding_meV": null, "electron_polaron_mass_m_e": null, "hole_frohlich_coupling": 6.01, "hole_polaron_binding_meV": null, "hole_polaron_mass_m_e": null, "mean_longitudinal_polar_phonon_meV": 44}, "structure": {"cell": {"a": 5.35, "b": 6.273, "c": 8.14, "alpha": 97.94, "beta": 105.17, "gamma": 110.21}, "sites": [["Cd", "1a", -0.007, -0.0023, -0.0055], ["H", "1a", 0.0272, 0.4537, 0.5023], ["H", "1a", 0.0797, 0.4461, 0.9478], ["H", "1a", 0.3439, 0.1763, 0.7416], ["H", "1a", 0.3877, 0.1772, 0.559], ["H", "1a", 0.3712, 0.755, 0.8259], ["H", "1a", 0.4959, 0.5662, 0.7884], ["H", "1a", 0.6671, 0.9651, 0.5878], ["H", "1a", 0.7989, 0.292, 0.7973], ["C", "1a", 0.2953, 0.8219, 0.2544], ["C", "1a", 0.5007, 0.724, 0.3416], ["C", "1a", 0.6772, 0.8168, 0.5097], ["C", "1a", 0.6815, 0.2567, 0.1595], ["C", "1a", 0.6944, 0.4524, 0.2962], ["C", "1a", 0.8804, 0.5347, 0.4622], ["C", "1a", 0.8811, 0.7252, 0.5816], ["O", "1a", 0.0524, 0.8097, 0.7366], ["O", "1a", 0.1384, 0.7182, 0.097], ["O", "1a", 0.3001, 1.0039, 0.3409], ["O", "1a", 0.4566, 0.2694, 0.681], ["O", "1a", 0.4712, 0.1684, 0.0223], ["O", "1a", 0.504, 0.5416, 0.2355], ["O", "1a", 0.5422, 0.7238, 0.8559], ["O", "1a", 0.8911, 0.2033, 0.1984], ["O", "1a", 0.9878, 0.2983, 0.8562]], "relaxed_in": "r²SCAN", "starting_structure": "a measured one from the Crystallography Open Database"}, "ground_state": {"method": "r²SCAN", "program": "dft", "energy_above_hull_meV_per_atom": 148, "magnetic_order": "none"}, "notes_on_the_results": {"notes": ["ε∞ is 2.81 and ε₀ is 5.23, and 1/ε∞ − 1/ε₀, as a mean over directions, is 0.165. The longitudinal polar modes that screen most lie between 14 and 200 meV. One mean stands for them only roughly.", "Electrons, at the zone-boundary point k = (0.5, 0, −0.5): the conductivity mass is 4.1, and α uses ⟨√m⟩² = 4.7. Summed over the polar modes, α is 7.31, and with a mean phonon of 43 meV the length √(ħ/2mω) is 4.3 Å. The polaron is bound by 371 meV, and its mass is 150. With the band's anisotropy, the coupling is taken to add to the polaron's mass as α = 8.21 would in a round band. By direction and band, the masses run from about 2.1 to 9.9 or more, so one mass stands for them only roughly. The polaron's binding and mass count as no value, since so strongly coupled a carrier may well trap itself and hop, which a large polaron's model doesn't describe.", "Holes, at Γ: the conductivity mass is 2.5, and α uses ⟨√m⟩² = 3.2. Summed over the polar modes, α is 6.01, and with a mean phonon of 43 meV the length √(ħ/2mω) is 5.3 Å. The polaron is bound by 289 meV, and its mass is 55. With the band's anisotropy, the coupling is taken to add to the polaron's mass as α = 7.51 would in a round band. By direction and band, the masses run from about 1.3 to 13 or more, so one mass stands for them only roughly. The polaron's binding and mass count as no value, since so strongly coupled a carrier may well trap itself and hop, which a large polaron's model doesn't describe."]}, "run_times": {"this_property": ["r²SCAN DFPT Γ-point phonons, permittivity and Born charges with their ground state (25 atoms, 48 k-points, further k-points of its own for the field's response): 58 s on 16 vCPUs (AMD EPYC).", "r²SCAN single point with band energies, 7 runs (25 atoms, 48 k-points): from 6 s (bands at 15 k-points) to 16 s (bands at 189 k-points) on 16 vCPUs, summing to 69 s.", "Together these used 34 vCPU-minutes."]}}